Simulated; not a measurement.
{"film": "amorphous In–Ga–Zn oxide (In:Ga:Zn = 5:1:6)", "defect": "an oxygen vacancy", "method": "Plane-wave PAW DFT in VASP 6.6.1, with the potentials In_d, Ga_d_GW, Zn, O and H, at 450 eV, in a periodic amorphous cell of about 72 metal atoms, made self-consistent at the one k-point (¼, ¼, ¼). Each run begins with a rough one in PBEsol, which in a charged cell gives a BRMIX warning, as it starts from neutral atoms. Every run is a single point at a structure that r²SCAN relaxed in our DFT code, in a cell that a learned potential had quenched. A defect's structure is a minimum from a search about one site. It needn't be the lowest there, nor its charge the stable one. The cell has one defect for about 100 O, and a uniform background cancels any charge. Its O are matched to the perfect film's by the least movement, which also names any vacant site, and a distance from the defect is from the nearest of that site and its H. r²SCAN and LAK are meta-GGAs, and HSE06 is a screened hybrid. A quadrupole coupling, as NMR sees it, is C_Q = eQV_zz/h, where V_zz is the largest principal value in size of the electric field gradient at the nucleus, with the atoms at rest and no spin. η is that tensor's asymmetry, from 0 to 1, and near 1 the sign of C_Q means little. Q is 2.85783 for ²H, −25.58 for ¹⁷O, 772 for ¹¹⁵In, 107 for ⁷¹Ga and 122 for ⁶⁷Zn, in mb (Pyykkö, Mol. Phys. 116, 1328, 2018), the last good to 8%. The cores are frozen, so their polarisation is left out. The atoms described are any H, any hydroxyl's O, the nearest metal to any H on metal and, where electrons are trapped, the nearby metal or pair of metals whose spheres gain most s electrons in r²SCAN. Beside an H, those must also match the metals that hold the electrons in our DFT code. If that leaves no O or no metal, the most changed one is added, which is that within 4 Å whose 1s level the defect moves most, up or down. In, Ga and Zn count as bonded to O within 2.65, 2.35 and 2.5 Å, and to H within 2.45, 2.2 and 2.25, and H to O within 1.3.", "film's_making": "The film is modelled by 7 cubic, periodic and stoichiometric cells of 162 atoms, with no surface and no hydrogen of their own. A learned potential cooled each from a melt, at 10 K/ps from 1,900 to 700 K, at no pressure. 1 more of this film's cells was dropped for beginning to crystallise. r²SCAN relaxed the cells to zero pressure, though a cube keeps a shear stress of about 1 GPa, and aged them: it put a vacancy (neutral, and +2) or a proton at each O, or a hydride beside each metal atom, relaxed, undid that and relaxed again, and kept any form that was over 0.04 eV lower with no O–O or metal–metal bond. A wider search can still find lower ones. A sputtered or ALD film isn't made so, and its structure may differ.", "known_errors": "Against PySCF's r²SCAN with all electrons in 11 small molecules, the gradients at In, Ga and Zn were on average 10 to 12% too small with the usual potentials, and 2 to 4% with semicore ones, which free the next s and p shells. With either they were about 4% too small at O, and 3% too large at H. In four cells of amorphous InGaZnO₄, semicore potentials raised In's by 10%, Ga's by 9% and Zn's by 4%. No value here is corrected for that. In five defects' cells with the usual potentials, a cutoff of 600 eV or four k-points moved an element's in r²SCAN by under 1% on average. No larger cell was tried, and no second code has repeated a film.", "lab_check": "Against seven measured couplings of Zn, Ga and O in crystalline oxides and hydroxides, r²SCAN's median miss was 20%, which misses our bar of 15%, LAK's 20% and HSE06's 18%. r²SCAN's were 20 to 26% too small at three Ga, 43% at the one Zn, and up to 17% too large at three O. With semicore potentials, which we tried afterwards, its median miss was 18%. We found none at In or H, or in a film.", "series": "Quadrupole couplings: oxygen vacancies in amorphous In–Ga–Zn oxide (In:Ga:Zn = 5:1:6)", "cell": {"name": "cell 7, site 101", "atoms_with_no_defect": "In30 Ga6 Zn36 O90", "side_Å": 12.73, "film's_density_g/cm³": 6.14}, "charge": "+2", "metals_about_the_vacant_site_in_the_perfect_film": "In2Zn2", "atoms_within_4_Å_of_the_defect_or_described_below,_by_their_numbers_in_this_cell,_xyz_in_Å": "the vacant site: 0.00 0.00 0.00; In 19: -0.07 -0.48 -2.12; O 152: 1.60 0.71 -1.57; Zn 45: 0.86 2.22 -0.59; Zn 71: 0.51 -2.21 0.98; O 91: 0.35 -2.27 -1.08; O 141: 0.80 -0.85 2.45; Zn 49: 2.84 -0.27 -0.38; O 149: -1.50 -2.60 0.80; O 103: 0.94 2.66 1.31; O 126: -0.91 2.92 -0.73; Zn 53: -2.36 1.77 -1.18; O 140: -2.17 -1.45 -1.82; O 72: -1.45 1.00 -2.70; O 153: 2.59 -2.00 0.59; O 151: -3.29 0.51 0.08; In 27: -2.99 -1.23 1.14; In 16: 1.46 1.33 2.81; O 92: 3.08 0.68 1.39; O 76: -2.22 -0.26 2.73; Zn 43: -1.48 -3.14 -1.06; Zn 44: -0.81 3.70 1.14", "about_this_form": ["The film doesn't go back once this defect is undone, so its changes include a lasting rearrangement."], "nuclei": [{"nucleus": "¹⁷O of atom 152", "is": "the most changed O within 4 Å", "neighbours_(and_how_many_O_each_metal_has)": "Zn at 1.95 Å (4 O), Zn at 1.98 Å (4 O), In at 2.13 Å (5 O), Zn at 2.21 Å (4 O)", "from_the_defect_Å": 2.35, "in_the_perfect_film": "Zn at 1.96 Å (4 O), Zn at 1.98 Å (4 O), Zn at 2.03 Å (5 O), In at 2.14 Å (5 O)", "moved_from_there_Å": 0.29, "in_the_perfect_film_in_r²SCAN": {"C_Q_MHz": 2.65, "η": 0.48}, "C_Q_MHz": {"r²SCAN": 2.07, "LAK": 1.88, "HSE06": 2.22}, "η": {"r²SCAN": 0.59, "LAK": 0.56, "HSE06": 0.65}}, {"nucleus": "¹¹⁵In of atom 27", "is": "the most changed metal within 4 Å", "neighbours": "O at 2.02, 2.05, 2.06, 2.22 and 2.30 Å; nearest metal Zn at 2.84 Å", "from_the_defect_Å": 3.43, "in_the_perfect_film": "O at 2.03, 2.03, 2.04, 2.07 and 2.52 Å; nearest metal Zn at 2.92 Å", "moved_from_there_Å": 1.42, "in_the_perfect_film_in_r²SCAN": {"C_Q_MHz": 249, "η": 0.62}, "C_Q_MHz": {"r²SCAN": 253, "LAK": 250, "HSE06": 265}, "η": {"r²SCAN": 0.38, "LAK": 0.39, "HSE06": 0.41}}], "other_atoms_within_4_Å": {"columns": "the atom (and its neighbours), its distance from the defect in Å, C_Q in MHz in the perfect film in r²SCAN, the same here in r²SCAN, LAK and HSE06, and η here in r²SCAN", "rows": ["In 19 (5 O) 2.18 255 229 225 244 0.49", "Zn 45 (4 O, was 5 O) 2.46 -14.8 18.6 18.9 19.1 0.75", "Zn 71 (5 O, was 6 O) 2.47 -21.4 15.5 15.9 15.6 0.52", "O 91 (InGaZn2) 2.54 -1.64 -2.94 -2.90 -3.02 0.81", "O 141 (In3Zn) 2.71 2.96 2.38 2.11 2.58 0.76", "Zn 49 (4 O) 2.88 13.7 -13.7 -13.9 -14.2 0.27", "O 149 (InZn3) 3.10 -1.53 -1.99 -1.83 -2.19 0.70", "O 103 (InZn3) 3.11 1.78 1.79 1.67 -1.91 0.96", "O 126 (Zn4) 3.14 1.70 2.01 1.98 2.05 0.44", "Zn 53 (4 O) 3.17 22.3 22.5 22.8 23.1 0.67", "O 140 (In2Zn2) 3.18 3.25 -2.43 -2.36 -2.50 0.66", "O 72 (InGaZn, was In2GaZn) 3.22 3.20 5.48 5.17 5.70 0.55", "O 153 (In2Zn2) 3.33 -2.06 -2.41 -2.27 -2.54 0.86", "O 151 (In2Zn2) 3.33 -2.48 3.63 3.30 3.83 0.53", "In 16 (6 O) 3.44 -113 149 148 157 0.85", "O 92 (In2Zn2) 3.45 2.15 1.86 1.81 1.83 0.36", "O 76 (In3Zn) 3.53 -1.57 2.82 2.54 3.01 0.96", "Zn 43 (4 O) 3.63 -19.6 -20.0 -20.2 -21.0 0.78", "Zn 44 (5 O) 3.96 11.3 -8.4 -8.6 -8.7 0.17"]}, "run_times": ["r²SCAN ground state, with core levels and field gradients, in VASP, 2 runs (161 to 162 atoms): 623 to 732 s each on 16 vCPUs (AMD EPYC, Intel Xeon).", "LAK ground state, with core levels and field gradients, in VASP (161 atoms): 1,025 s on 16 vCPUs (AMD EPYC).", "HSE06 ground state, with core levels and field gradients, in VASP (161 atoms): 2,727 s on 16 vCPUs (AMD EPYC)."]}